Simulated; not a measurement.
{"series": "Permittivity and gap: rutile TiO₂ with 2 M for Ti and 2 Cl for O in 8 formula units, in the lowest arrangement found, stress-free", "what_changes": "M", "about": "These values are gathered from the members' own records, and the series may have further members that aren't given here. A pair of members is compared in the methods that have both. The methods disagree on it if two put it in opposite orders, each by more than any stated margin, and it's otherwise too close to tell if one is within that margin. Signs are counted likewise. A percentage is null where the mean size is within the margin. Agreement between methods doesn't show that they're right.", "quantities": [{"quantity": "1000 over the mean static permittivity"}, {"quantity": "the permittivity between fields of ±1 MV/cm along the most polarisable axis", "methods_and_checks": ["DFT in VASP at 0 K, in small ordered cells, from structures that the learned potential PET-MAD proposed. Each functional has its own relaxations. Of the checks against measurements that bear on such cells, r²SCAN+rVV10 passed none and missed 1, as the members' records say. A doped cell is one arrangement in one shape of cell, either of which can decide the sign of a change."], "agreement": {"margin": 2.8, "all methods": {"on_each_pair's_order": {"agree": 10, "disagree": 4, "too_close_to_tell": 1}}, "LDA against r²SCAN+rVV10": {"on_each_pair's_order": {"agree": 10, "disagree": 3, "too_close_to_tell": 2}, "mean_difference": -5.82, "mean_absolute_difference_as_percent_of_the_mean_size": 20.8}}}, {"quantity": "the gap, in eV", "methods_and_checks": ["DFT in VASP at 0 K, in small ordered cells, from structures that the learned potential PET-MAD proposed. Each functional has its own relaxations, but for the hybrids and any G₀W₀, which are on the r²SCAN+rVV10 structures. Of the checks against measurements that bear on such cells, HSE06 passed 1 and missed none, as the members' records say. A doped cell is one arrangement in one shape of cell, either of which can decide the sign of a change."], "agreement": {"margin": 0.02, "all methods": {"on_each_pair's_order": {"agree": 10, "disagree": 3, "too_close_to_tell": 2}}, "LDA against r²SCAN+rVV10": {"on_each_pair's_order": {"agree": 12, "disagree": 0, "too_close_to_tell": 3}, "mean_difference": -0.492, "mean_absolute_difference_as_percent_of_the_mean_size": 19.0}, "HSE06 against r²SCAN+rVV10": {"on_each_pair's_order": {"agree": 11, "disagree": 1, "too_close_to_tell": 3}, "mean_difference": 1.18, "mean_absolute_difference_as_percent_of_the_mean_size": 45.6}, "dielectric-dependent hybrid against r²SCAN+rVV10": {"on_each_pair's_order": {"agree": 10, "disagree": 2, "too_close_to_tell": 3}, "mean_difference": 1.14, "mean_absolute_difference_as_percent_of_the_mean_size": 44.1}}}]}